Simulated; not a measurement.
{"formula": "Rb7Th2P6Se21", "space_group": "P-1", "property": "electric field gradients and quadrupole couplings", "method": {"name": "r²SCAN+rVV10", "program": "dft", "known_error": "In our tests on 74 crystals, 83 quadrupole couplings of various elements lay typically 10% from the measured ones, and within 25% four times in five, though small ones can be far off."}, "notes": ["The gradients are for atoms at rest. Vzz is the tensor's principal value of largest size. A coupling is the size of eQVzz/h, for the isotope's tabulated quadrupole moment Q (Stone, IAEA, INDC(NDS)-0833, 2021). A site's number counts its element's sites in the structure's order.", "Spin–orbit coupling is left out, which can move the gradients at and beside Th. In our tests it moved some heavy elements' by next to nothing, and Bi's in Bi₂Se₃ by over half.", "We haven't compared a gradient at Th1 and Th2 with measurement, so the known error doesn't cover it.", "The remaining notes are on the crystal's structure and ground state.", "The gap in r²SCAN+rVV10 is typically 20 to 30% too narrow, by our tests."], "caution": "Some of these results are doubtful; see the notes after them.", "values": {"sites": {"Rb1": {"Vzz_1e21_V_per_m2": 3.01, "asymmetry": 0.99, "isotope": "87Rb", "quadrupole_coupling_size_MHz": 9.73, "highest_NQR_line_MHz": 5.59}, "Rb2": {"Vzz_1e21_V_per_m2": -4.64, "asymmetry": 0.66, "Vzz_axis": "at 21° to its shortest bond (to Se)", "isotope": "87Rb", "quadrupole_coupling_size_MHz": 15.0, "highest_NQR_line_MHz": 8.01}, "Rb3": {"Vzz_1e21_V_per_m2": 2.44, "asymmetry": 0.53, "Vzz_axis": "towards a neighbouring P", "isotope": "87Rb", "quadrupole_coupling_size_MHz": 7.86, "highest_NQR_line_MHz": 4.11}, "Rb4": {"Vzz_1e21_V_per_m2": -1.26, "asymmetry": 0.84, "Vzz_axis": "at 33° to its shortest bond (to Se)", "isotope": "87Rb", "quadrupole_coupling_size_MHz": 4.07, "highest_NQR_line_MHz": 2.26}, "Rb5": {"Vzz_1e21_V_per_m2": -3.0, "asymmetry": 0.22, "Vzz_axis": "towards a neighbouring Se", "isotope": "87Rb", "quadrupole_coupling_size_MHz": 9.69, "highest_NQR_line_MHz": 4.88}, "Rb6": {"Vzz_1e21_V_per_m2": 2.63, "asymmetry": 0.8, "Vzz_axis": "at 71° to its shortest bond (to Se)", "isotope": "87Rb", "quadrupole_coupling_size_MHz": 8.5, "highest_NQR_line_MHz": 4.68}, "Rb7": {"Vzz_1e21_V_per_m2": 1.57, "asymmetry": 0.79, "Vzz_axis": "at 83° to its shortest bond (to Se)", "isotope": "87Rb", "quadrupole_coupling_size_MHz": 5.07, "highest_NQR_line_MHz": 2.79}, "Th1": {"Vzz_1e21_V_per_m2": -21.8, "asymmetry": 0.61, "isotope": "229Th", "quadrupole_coupling_size_MHz": 1638, "highest_NQR_line_MHz": 463}, "Th2": {"Vzz_1e21_V_per_m2": -21.9, "asymmetry": 0.71, "isotope": "229Th", "quadrupole_coupling_size_MHz": 1646, "highest_NQR_line_MHz": 457}, "P1": {"Vzz_1e21_V_per_m2": 1.23, "asymmetry": 0.33}, "P2": {"Vzz_1e21_V_per_m2": -2.01, "asymmetry": 0.64}, "P3": {"Vzz_1e21_V_per_m2": -2.0, "asymmetry": 0.66}, "P4": {"Vzz_1e21_V_per_m2": -1.99, "asymmetry": 0.36}, "P5": {"Vzz_1e21_V_per_m2": -0.89, "asymmetry": 0.92}, "P6": {"Vzz_1e21_V_per_m2": -1.29, "asymmetry": 0.85}, "Se1": {"Vzz_1e21_V_per_m2": 48.7, "asymmetry": 0.23}, "Se2": {"Vzz_1e21_V_per_m2": 44.3, "asymmetry": 0.41}, "Se3": {"Vzz_1e21_V_per_m2": 49.6, "asymmetry": 0.14}, "Se4": {"Vzz_1e21_V_per_m2": 43.9, "asymmetry": 0.15}, "Se5": {"Vzz_1e21_V_per_m2": 48.5, "asymmetry": 0.24}, "Se6": {"Vzz_1e21_V_per_m2": 42.4, "asymmetry": 0.19}, "Se7": {"Vzz_1e21_V_per_m2": 42.0, "asymmetry": 0.2}, "Se8": {"Vzz_1e21_V_per_m2": 42.6, "asymmetry": 0.19}, "Se9": {"Vzz_1e21_V_per_m2": 47.4, "asymmetry": 0.07}, "Se10": {"Vzz_1e21_V_per_m2": 44.9, "asymmetry": 0.2}, "Se11": {"Vzz_1e21_V_per_m2": 39.4, "asymmetry": 0.29}, "Se12": {"Vzz_1e21_V_per_m2": 43.8, "asymmetry": 0.11}, "Se13": {"Vzz_1e21_V_per_m2": 47.7, "asymmetry": 0.06}, "Se14": {"Vzz_1e21_V_per_m2": 48.5, "asymmetry": 0.1}, "Se15": {"Vzz_1e21_V_per_m2": 42.4, "asymmetry": 0.19}, "Se16": {"Vzz_1e21_V_per_m2": 46.5, "asymmetry": 0.3}, "Se17": {"Vzz_1e21_V_per_m2": 45.7, "asymmetry": 0.22}, "Se18": {"Vzz_1e21_V_per_m2": 44.4, "asymmetry": 0.21}, "Se19": {"Vzz_1e21_V_per_m2": 39.8, "asymmetry": 0.11}, "Se20": {"Vzz_1e21_V_per_m2": 41.5, "asymmetry": 0.26}, "Se21": {"Vzz_1e21_V_per_m2": 43.5, "asymmetry": 0.2}}}, "structure": {"cell": {"a": 11.493, "b": 12.237, "c": 16.205, "alpha": 86.9, "beta": 75.06, "gamma": 88.41}, "sites": [["Rb", "2i", 0.0172, 0.4944, 0.1771], ["Rb", "2i", 0.086, 0.6698, 0.4077], ["Rb", "2i", 0.1353, 0.8001, 0.9856], ["Rb", "2i", 0.2211, 0.8122, 0.6841], ["Rb", "2i", 0.2319, 0.9904, 0.2516], ["Rb", "2i", 0.4337, 0.3312, 0.1029], ["Rb", "2i", 0.4658, 0.491, 0.6524], ["Th", "2i", 0.3004, 0.139, 0.5076], ["Th", "2i", 0.3547, 0.1854, 0.8518], ["P", "2i", 0.0718, 0.2768, 0.3481], ["P", "2i", 0.0929, 0.1581, 0.7504], ["P", "2i", 0.2445, 0.3527, 0.3554], ["P", "2i", 0.2764, 0.4806, 0.9183], ["P", "2i", 0.4149, 0.9641, 0.9944], ["P", "2i", 0.4227, 0.8543, 0.4086], ["Se", "2i", 0.0692, 0.6012, 0.6119], ["Se", "2i", 0.066, 0.1395, 0.444], ["Se", "2i", 0.077, 0.7577, 0.206], ["Se", "2i", 0.0835, 0.0543, 0.6453], ["Se", "2i", 0.0963, 0.2296, 0.2178], ["Se", "2i", 0.1327, 0.0601, 0.8595], ["Se", "2i", 0.1532, 0.3372, 0.9353], ["Se", "2i", 0.2289, 0.3781, 0.4924], ["Se", "2i", 0.2507, 0.6062, 0.823], ["Se", "2i", 0.2386, 0.9099, 0.4667], ["Se", "2i", 0.2605, 0.2557, 0.6929], ["Se", "2i", 0.2748, 0.0908, 0.0334], ["Se", "2i", 0.278, 0.4956, 0.2721], ["Se", "2i", 0.2793, 0.554, 0.0351], ["Se", "2i", 0.3815, 0.2193, 0.3229], ["Se", "2i", 0.4017, 0.8151, 0.0741], ["Se", "2i", 0.4177, 0.7749, 0.2913], ["Se", "2i", 0.4415, 0.9431, 0.8569], ["Se", "2i", 0.454, 0.4007, 0.8647], ["Se", "2i", 0.4575, 0.0022, 0.6143], ["Se", "2i", 0.4806, 0.7328, 0.4967]], "relaxed_in": "r²SCAN+rVV10", "starting_structure": "a calculated one from the Materials Project"}, "ground_state": {"method": "r²SCAN+rVV10", "program": "dft", "energy_above_hull_meV_per_atom": 0, "magnetic_order": "none"}, "notes_on_the_results": {"notes": ["Where the asymmetry is near 1, Vzz's sign and axis say little."]}, "run_times": {"this_property": ["r²SCAN+rVV10 single point with electric field gradients (72 atoms, 24 k-points): 3.7 min on 16 vCPUs (Intel Xeon)."]}}